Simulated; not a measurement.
{"formula": "NH4CoBr3", "space_group": "P-1", "property": "relaxed structure and formation energy", "method": {"name": "r²SCAN+U+rVV10 (U = 2.3 eV on Co)", "program": "dft", "known_error": "On molecular and organic crystals with hydrogen in our tests, none with a Hubbard U, it put 14 formation energies 0.1 eV per atom below their measured enthalpies, and made volumes 5% too small, on average. Its competing phases and elements may have used any of our builds. Put on one zero, their energies agreed within 0.13 meV per atom in nine of ten, but about one magnetic run in fifty ended in another state."}, "notes": ["DFT took every step of the relaxation. No distortion of lower symmetry was looked for, except any that an order of spins or orbitals brings, so the crystal may be unstable against one.", "The hull is built from a list of measured and predicted phases of these elements, in the same method. Most of those were relaxed by a learned potential and then loosely by DFT, which in a few left the potential's cell as it was.", "The energies of the metals with a U, and of O₂, F₂ and Cl₂, each have a shift that is fitted to measured formation enthalpies.", "The formation energy leaves out zero-point energy, which matters with so much hydrogen, and in our tests those of compounds rich in N–H bonds lay 0.06 to 0.19 eV per atom below their measured enthalpies.", "A label such as H1 counts that element's sites, in the structure's order.", "Our list of phases has no other structure of this formula, so none was compared.", "Its gap is called direct or indirect in the zone of the magnetic cell, which is twice as large as the crystal's primitive cell and folds its bands.", "In our tests on five chlorides and bromides, the gap in r²SCAN with a U was up to 1.5 eV too narrow.", "r²SCAN+U+rVV10 can choose the wrong magnetic order, or give one to a crystal that really has none."], "caution": "Some of these results are doubtful; see the notes after them.", "values": {"formation_energy_eV_per_atom": -0.616, "energy_above_hull_meV_per_atom": 10, "band_gap_eV": 2.49, "gap_is_direct": true, "least_direct_gap_eV": 2.49, "density_g_per_cm3": 3.63, "volume_Å3_per_atom": 16.08, "magnetic_order": "antiferromagnetic", "kind_of_order_is_decided_in_this_method": true, "net_moment_μB_per_formula_unit": 0.0, "dimensions_of_bonding": 1, "is_polar": false, "nearest_neighbours_Å": {"N–H": 1.03, "H–Br": 2.43, "Co–Br": 2.57}, "neighbours": {"N": "4 H at 1.03 Å", "H1 and H4": "1 N at 1.03 Å, facing 1 Br at 2.43 to 2.47 Å (N–H···Br 160 to 168°)", "H2 and H3": "1 N at 1.03 Å, facing 1 Br at 2.51 to 2.59 Å (N–H···Br 149°)", "Co1 and Co2": "6 Br at 2.57 to 2.63 Å [CoBr₆ octahedron, angles 86 to 94°]", "Br1, Br2 and Br3": "1 H at 2.43 to 2.51 Å (bonded to another atom) and 2 Co at 2.57 to 2.63 Å (Co–Br–Co 74 to 75°)"}, "shortest_distances_of_other_pairs_Å": {"Co–Co": 3.15}, "lowest_mixture_of_other_formulas": [{"formula": "NH4Br", "space_group": "P-43m", "share_of_atoms": 0.667, "formation_energy_eV_per_atom": -0.6, "structure_is_from": "the Materials Project"}, {"formula": "CoBr2", "space_group": "P-3m1", "share_of_atoms": 0.333, "formation_energy_eV_per_atom": -0.679, "structure_is_from": "the Materials Project"}], "energy_above_that_mixture_meV_per_atom": 10}, "structure": {"cell": {"a": 7.272, "b": 6.304, "c": 7.364, "alpha": 88.62, "beta": 59.59, "gamma": 84.04}, "sites": [["N", "2i", 0.1665, 0.7172, 0.6569], ["H", "2i", 0.0262, 0.7417, 0.8002], ["H", "2i", 0.1515, 0.7976, 0.5412], ["H", "2i", 0.1982, 0.5575, 0.6164], ["H", "2i", 0.2926, 0.7639, 0.6672], ["Co", "1d", 0.5, 0, 0], ["Co", "1e", 0.5, 0.5, 0], ["Br", "2i", 0.1697, 0.7914, 0.1917], ["Br", "2i", 0.3076, 0.2787, 0.87], ["Br", "2i", 0.3694, 0.2568, 0.3259]], "relaxed_in": "r²SCAN+U+rVV10 (U = 2.3 eV on Co)", "before_relaxation": {"source": "a calculated one from the Alexandria database", "space_group": "P-1", "cell": {"a": 6.261, "b": 7.61, "c": 13.174, "alpha": 90.03, "beta": 90.07, "gamma": 90.21}, "sites": [["N", "2i", 0.1789, 0.2494, 0.0836], ["N", "2i", 0.1867, 0.7498, 0.5823], ["H", "2i", 0.0157, 0.2513, 0.0731], ["H", "2i", 0.0228, 0.7437, 0.5897], ["H", "2i", 0.2164, 0.3229, 0.1482], ["H", "2i", 0.2231, 0.8082, 0.5126], ["H", "2i", 0.2254, 0.1187, 0.0922], ["H", "2i", 0.2454, 0.6221, 0.5854], ["H", "2i", 0.2461, 0.8246, 0.6423], ["H", "2i", 0.2486, 0.3046, 0.0194], ["Co", "2i", 0.0387, 0.2507, 0.7499], ["Co", "2i", 0.4969, 0.7494, 0.2503], ["Br", "2i", 0.2285, 0.4956, 0.2967], ["Br", "2i", 0.2304, 0.8063, 0.1], ["Br", "2i", 0.2312, 0.9458, 0.3529], ["Br", "2i", 0.2717, 0.9885, 0.7981], ["Br", "2i", 0.2727, 0.3085, 0.5942], ["Br", "2i", 0.274, 0.454, 0.857]]}}, "notes_on_the_results": {"notes": ["The crystal's relaxation began in space group P-1 with 36 atoms in the primitive cell, and ended within 0.03 Å of a smaller cell in that group.", "Through its 6 Br, each Co shares faces with 2 Co. That count leaves out N.", "The strongest bonds, judged by their lengths, form chains and separate NH₄ groups, and the shortest contact between those is H–Br at 2.43 Å. Between atoms other than H it is N–Br at 3.44 Å.", "Started from a learned potential's guess instead, DFT ends with 20 of the 36 atoms over 0.15 Å from the places that are given, by up to 0.32 Å for H, in a cell that is strained by up to 6%. That is 131 meV higher for all 36 atoms together.", "The formation energy is relative to N₂ molecules, H₂ molecules, Co's fitted energy and solid Br₂.", "Occupations of the d shells' natural orbitals, out of 1 for each spin, with U = 2.3 eV on Co: Co2, majority 1.00 × 5 and minority 1.00, 0.99, 0.17, 0.15, 0.03; Co1, majority 1.00 × 5 and minority 0.99 × 2, 0.16, 0.14, 0.04.", "The electrons with a U may settle in several states, and this is the lowest that a search found in this cell."]}, "run_times": {"relaxation_and_ground_state": ["The learned potential PET-OMat, first guess at the structure, which DFT may not use (36 atoms): 15 s on 4 vCPUs (Intel Xeon).", "r²SCAN+U+rVV10 single point, 78 runs: from 8 s (36 atoms, 12 k-points, light settings) to 64 s (72 atoms, 8 k-points, spin-polarised, light settings) on 16 vCPUs, summing to 35 min.", "r²SCAN+U+rVV10 search for the lowest filling of the orbitals, 3 runs (36 atoms, 4 k-points, spin-polarised, light settings): 86 s to 9.1 min each on 4 vCPUs (Intel Xeon), summing to 13 min.", "r²SCAN+U+rVV10 search for the lowest filling of the orbitals (36 atoms, 4 k-points, spin-polarised, light settings): 95 s on 16 vCPUs (AMD EPYC).", "r²SCAN+U+rVV10 relaxation, 26 runs (spin-polarised): from 15 s (36 atoms, 18 k-points, 2 steps) to 4.5 min (72 atoms, 12 k-points, 9 steps) on 16 vCPUs, summing to 49 min.", "r²SCAN+U+rVV10 single point with band energies, 2 runs (36 atoms, 72 k-points, spin-polarised): 1.7 min (bands at 15 k-points) and 2.3 min (bands at 103 k-points) on 16 vCPUs (Intel Xeon).", "Together these used 25 vCPU-hours."]}}